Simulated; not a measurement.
{"formula": "Au2SiBi", "space_group": "R-3m", "property": "Mössbauer parameters", "of": {"nucleus": "197Au"}, "method": {"name": "r²SCAN", "program": "dft", "known_error": "Those of linear gold(I) were 11 to 38% too small, and those of square-planar gold(III) up to 1.9 mm/s off, most of all where the measured one is near zero."}, "notes": ["Spin–orbit coupling is left out, which can move the gradients at and beside Au and Bi. In our tests it moved some heavy elements' by next to nothing, and Bi's in Bi₂Se₃ by over half.", "The line was fitted to shifts from −1.47 to +2.45 mm/s, so one outside that range may be further off."], "structure": {"cell": {"a": 4.011, "c": 18.177}, "sites": [["Au", "6c", 0, 0, 0.2718], ["Si", "3a", 0, 0, 0], ["Bi", "3b", 0, 0, 0.5]], "relaxed_in": "r²SCAN", "starting_structure": "a calculated one from the Alexandria database"}, "values": {"sites": {"Au": {"isomer_shift_mm_per_s": null, "quadrupole_splitting_mm_per_s": 0.34, "Vzz_1e21_V_per_m2": 3.24, "asymmetry": 0, "Vzz_axis": "along c"}}}, "ground_state": {"method": "r²SCAN", "program": "dft", "energy_above_hull_meV_per_atom": 94, "magnetic_order": "none"}, "notes_on_the_results": {"notes": ["The parameters are for atoms at rest. Velocities are for the γ ray of 77.3 keV. The splitting has the sign of eQVzz, for the ground level's tabulated quadrupole moment Q of +547 mb (Stone, IAEA, INDC(NDS)-0833, 2021).", "At Au the isomer shift comes out as +4.17 mm/s.", "By Löwdin's projections in the DFT code, Au's d orbitals hold 9.57 electrons, and dxy + dx²−y² − (dxz + dyz)/2 − dz² is −0.05, with z along the axis of Vzz. These counts move charge from anions to cations, so they compare only between sites with like neighbours, and to about 0.03 electron. A positive imbalance makes Vzz more positive, but uneven p orbitals, which aren't counted, often outweigh it.", "The isomer shift is against a source in Pt, from the density at the nucleus by a straight line that is fitted to the measured shifts of 12 sites. It misses those by nearly a fifth of their range, so the shift isn't given as a value."]}, "run_times": {"this_property": ["r²SCAN single point with electric field gradients (4 atoms, 12,544 k-points): 4.3 min on 4 vCPUs (Intel Xeon).", "r²SCAN single point with electric field gradients on a coarser k-mesh as a check (4 atoms, 5,324 k-points): 40 s on 4 vCPUs (Intel Xeon).", "r²SCAN single point (4 atoms, 2,704 k-points): 32 s on 4 vCPUs (Intel Xeon).", "Together these used 22 vCPU-minutes."]}}